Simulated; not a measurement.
{"formula": "Ti5Ni4P4", "space_group": "I4/m", "property": "relaxed structure and formation energy", "method": {"name": "r²SCAN", "program": "dft", "known_error": "On compounds other than oxides and halides in our tests, it missed measured formation enthalpies by 0.06 eV per atom and volumes by 1.6% on average. Its competing phases and elements may have used any of our builds. Put on one zero, their energies agreed within 0.13 meV per atom in nine of ten, but about one magnetic run in fifty ended in another state."}, "notes": ["A learned potential took the relaxation's first steps, and DFT finished it. No distortion of lower symmetry was looked for, except any that an order of spins or orbitals brings, so the crystal may be unstable against one.", "The hull is built from a list of measured and predicted phases of these elements, in the same method. Most of those were relaxed by a learned potential and then loosely by DFT, which in a few left the potential's cell as it was.", "In our tests the cohesive energies of 22 transition metals missed by 0.4 eV per atom on average, and a compound carries its elements' errors in proportion.", "The states at the Fermi level are averaged over about 0.1 eV.", "A label such as Ti1 counts that element's sites, in the structure's order.", "The formation energy is relative to ω-Ti (lower in r²SCAN than its usual form), ferromagnetic fcc Ni and black P (measured enthalpies usually start from red P or else from white P, which lies higher).", "Our list of phases has no other structure of this formula, so none was compared."], "values": {"formation_energy_eV_per_atom": -1.083, "energy_above_hull_meV_per_atom": 3, "cohesive_energy_eV_per_atom": 5.36, "band_gap_eV": 0.0, "states_at_fermi_level_per_eV_per_atom": 0.74, "unenhanced_sommerfeld_coefficient_mJ_per_K2_per_mol_of_atoms": 1.75, "density_g_per_cm3": 6.01, "volume_Å3_per_atom": 12.72, "magnetic_order": "none", "dimensions_of_bonding": 3, "is_polar": false, "nearest_neighbours_Å": {"Ni–P": 2.23, "Ti–P": 2.52}, "neighbours": {"Ti1": "4 P at 2.52 Å and 10 Ti (8 at 2.90 and 2 at 3.49 Å)", "Ti2": "5 P (2 at 2.53, 2 at 2.57 and 1 at 2.62 Å), 4 Ni (2 at 2.74, 1 at 2.78 and 1 at 2.81 Å) and 8 Ti at 2.90 to 3.49 Å", "Ni": "3 P (2 at 2.23 and 1 at 2.28 Å), 5 Ni (4 at 2.57 and 1 at 2.66 Å) and 4 Ti (2 at 2.74, 1 at 2.78 and 1 at 2.81 Å)", "P": "3 Ni (2 at 2.23 and 1 at 2.28 Å) and 6 Ti at 2.52 to 2.62 Å"}, "lowest_mixture_of_other_formulas": [{"formula": "TiNiP", "space_group": "Pnma", "share_of_atoms": 0.71, "formation_energy_eV_per_atom": -1.131, "structure_is_from": "the Materials Project"}, {"formula": "Ti7P4", "space_group": "C2/m", "share_of_atoms": 0.195, "formation_energy_eV_per_atom": -1.225, "structure_is_from": "the Materials Project"}, {"formula": "TiNi3", "space_group": "P6_3/mmc", "share_of_atoms": 0.095, "formation_energy_eV_per_atom": -0.465, "structure_is_from": "the Materials Project"}], "energy_above_that_mixture_meV_per_atom": 3}, "structure": {"cell": {"a": 9.739, "c": 3.486}, "sites": [["Ti", "2a", 0, 0, 0], ["Ti", "8h", 0.2997, 0.3723, 0], ["Ni", "8h", 0.1082, 0.5836, 0], ["P", "8h", 0.059, 0.252, 0]], "relaxed_in": "r²SCAN", "before_relaxation": {"source": "a calculated one, made by putting other elements into a structure from the Materials Project or the Crystallography Open Database and relaxing it with the learned potential PET-OMat", "space_group": "I4/m", "cell": {"a": 9.805, "c": 3.492}, "sites": [["Ti", "2a", 0, 0, 0], ["Ti", "8h", 0.3014, 0.3735, 0], ["Ni", "8h", 0.1084, 0.5852, 0], ["P", "8h", 0.0597, 0.2519, 0]]}}, "notes_on_the_results": {"notes": ["Through its 4 P, Ti1 shares edges with 8 Ti, and corners with 4 Ti (Ti–P–Ti 130°) and 12 Ni. Through its 5 P, Ti2 shares edges with 8 Ti and 4 Ni, and corners with 9 Ti (Ti–P–Ti 130 to 139°) and 7 Ni. Through its 3 P, Ni shares edges with 4 Ti, and corners with 10 Ti and 6 Ni (Ni–P–Ni 69 to 103°).", "No lower state came from starting with parallel or opposed spins."]}, "run_times": {"relaxation_and_ground_state": ["The learned potential PET-OMat, first guess at the structure, which DFT may not use (13 atoms): 9 s on 4 vCPUs (AMD EPYC).", "r²SCAN single point, 6 runs (13 atoms): from 12 s to 18 s (both of those: 180 k-points, spin-polarised, light settings) on 4 vCPUs (AMD EPYC), summing to 89 s.", "r²SCAN single point, 6 runs: from 9 s (13 atoms, 625 k-points) to 49 s (26 atoms, 96 k-points, spin-polarised, light settings) on 16 vCPUs (AMD EPYC), summing to 1.8 min.", "r²SCAN relaxation (13 atoms, 324 k-points, 4 steps): 11 s on 16 vCPUs (AMD EPYC).", "r²SCAN single point with band energies (13 atoms, 324 k-points, bands at 180 k-points): 13 s on 16 vCPUs (AMD EPYC).", "Together these used 41 vCPU-minutes."]}}